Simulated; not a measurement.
{"formula": "ZnSb", "space_group": "Pbca", "property": "relaxed structure and ground state", "method": {"name": "revPBE", "program": "dft", "in_general": "The crystal is relaxed with density functional theory in a plane-wave PAW code, using revPBE, a GGA functional, with spin. DFT starts from a learned potential's guess (PET-MAD or PET-OMat) where that lies near the starting structure, and from the starting structure too where the guess goes far. A few collinear magnetic orders are tried wherever a moment survives, and the relaxation keeps the starting symmetry unless such an order lowers it. All this is at 0 K, for perfectly ordered crystals, without zero-point energy, spin–orbit coupling, a Hubbard U or long-range dispersion forces."}, "structure": {"cell": {"a": 6.339, "b": 7.887, "c": 8.295}, "sites": [["Zn", "8c", 0.041, 0.1072, 0.1279], ["Sb", "8c", 0.1412, 0.5823, 0.8914]], "relaxed_in": "revPBE", "starting_structure": "a measured one from the Crystallography Open Database", "before_relaxation": {"space_group": "Pbca", "cell": {"a": 6.218, "b": 7.741, "c": 8.115}, "sites": [["Zn", "8c", 0.0461, 0.1115, 0.1327], ["Sb", "8c", 0.142, 0.5841, 0.8917]]}}, "values": {"volume_Å3_per_atom": 25.92, "density_g_per_cm3": 6.0, "formation_energy_eV_per_atom": -0.04, "band_gap_eV": 0.0, "magnetic_order": "none"}, "measured": ["Measured at an unlisted temperature: a = 6.218 Å, b = 7.741 Å and c = 8.115 Å (Wyckoff, Crystal Structures, volume 1, 1963; COD 9008882). The relaxed volume is 6.2% larger. In the measured cell, the relaxed fractional coordinates put every atom within 0.06 Å of its measured place. One Zn atom's nearest Zn in the measured crystal lies at 2.82 Å, and in the relaxed one those two lie 2.76 Å apart. Either the calculation or the measurement may be at fault, since published coordinates are often much less sure than the cell."], "notes_on_the_results": {"notes": ["Relaxed ZnSb: space group Pbca, 16 atoms in the primitive cell, 25.92 Å³ per atom, 6.00 g/cm³", "Neighbours: Zn has 4 Sb at 2.71 to 2.95 Å and 1 Zn at 2.76 Å. Sb has 4 Zn at 2.71 to 2.95 Å and 1 Sb at 2.85 Å.", "Formation energy: −0.040 eV per atom, from hcp Zn (space group P6_3/mmc) and rhombohedral Sb (space group R-3m).", "Magnetism: no moments survive from a start with parallel spins.", "Band gap (revPBE): none, or under 0.05 eV, as the valence and conduction bands touch or nearly do. They are at most 0.03 eV apart, and the search goes no further. The density of states at the Fermi level, averaged over about 0.1 eV, is under 0.02 per eV per atom."]}, "run_times": {"this_calculation": ["revPBE single point, 5 runs (16 atoms): from 6 s (36 k-points, light settings) to 23 s (96 k-points) on 4 vCPUs, summing to 79 s.", "revPBE relaxation (16 atoms, 48 k-points, 7 steps): 59 s on 4 vCPUs (AMD EPYC).", "revPBE single point with band energies, 2 runs (16 atoms, 54 k-points): 17 s (bands at 89 k-points) and 31 s (bands at 347 k-points) on 16 vCPUs.", "revPBE single point with band energies (16 atoms, 54 k-points, bands at 21 k-points): 16 s on 4 vCPUs (AMD EPYC).", "Together these used 23 vCPU-minutes."]}}